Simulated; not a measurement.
{"formula": "KCuPO4", "space_group": "Cmce", "property": "altermagnetism and spin splitting", "method": {"name": "r²SCAN+U (U = 3 eV on Cu)", "program": "dft", "known_error": "Its classing of a given order agreed with a second analysis for all 137 antiferromagnets in our tests, and r²SCAN overstated the largest splitting by 40% in the one metal that we set against photoemission (Yang et al., arXiv:2405.12575)."}, "notes": ["These values belong to the calculated collinear order, which may well not be the real one, and another order would have others.", "A mean splitting is over a k-mesh with points where symmetry allows no splitting, which in our tests made it typically 5% too low, and can hide most of a small one.", "The remaining notes are on the crystal's structure and ground state.", "In our tests on ten oxides and oxychlorides of divalent Cu, the gap in r²SCAN with a U missed measured ones by 0.4 eV on average, and was from 1.0 too narrow to 0.4 too wide.", "r²SCAN+U can choose the wrong magnetic order, or give one to a crystal that really has none."], "caution": "Some of these results are doubtful; see the notes after them.", "values": {"is_altermagnet": true, "largest_spin_moment_within_a_sphere_μB": 0.69, "wave_type": "d", "mean_splitting_in_the_top_1_eV_of_filled_states_eV": 0.035, "mean_splitting_in_the_bottom_1_eV_of_empty_states_eV": 0.026, "largest_splitting_in_those_filled_states_eV": 0.263, "is_clearly_below_other_sorts_of_order": false, "best_other_order_less_best_altermagnet_meV_per_magnetic_atom": 0.0}, "structure": {"cell": {"a": 7.037, "b": 6.509, "c": 17.829}, "sites": [["K", "8f", 0, 0.0159, 0.1715], ["Cu", "8c", 0.25, 0.25, 0], ["P", "8f", 0, 0.0182, 0.3941], ["O", "8f", 0, 0.0994, 0.3156], ["O", "8f", 0, 0.1988, 0.4545], ["O", "16g", 0.1815, 0.11, 0.5905]], "relaxed_in": "r²SCAN+U (U = 3 eV on Cu)", "starting_structure": "a calculated one from the Materials Cloud three-dimensional crystals database, as copied in the data set Massive Atomic Diversity"}, "ground_state": {"method": "r²SCAN+U", "program": "dft", "energy_above_hull_meV_per_atom": 0, "magnetic_order": "antiferromagnetic"}, "notes_on_the_results": {"notes": ["In the calculated order, spins are opposed in all of the Cu–Cu pairs at 3.25 Å and in all at 3.52 Å. The real crystal's pattern can be another.", "It is an altermagnet, of d-wave type. No translation or inversion takes one spin's atoms to the other's, but a twofold rotation does. So the two spins' bands are split, with a sign that changes across two surfaces through Γ. Of the orders that were searched, the best that isn't an altermagnet lies within 0.5 meV per Cu of it, which is too close to rank. That compares the best order of each sort on the structure and k-points of the search's rougher runs, and so leaves out what each gains by relaxing. The two oppose about the same shares of the near pairs of spins, so a list of orders by those shares may show them as one. An order that alternates from cell to cell is no altermagnet. For each of the 5 distinct ways to double the cell, the one that is most like this order was also run, with no atom moved from this order's own relaxed structure. The lowest of those, which alternates across the (001) planes, lies within 0.5 meV per Cu of it, which is too close to rank. The energy that is given for the best other order counts the lowest of the doubled cells too.", "The splittings leave out spin–orbit coupling, and are between each band and the same band of the other spin at its k-point. The largest splitting found in the top 1 eV of the filled states is 0.26 eV, between −1.21 and −0.95 eV from the valence top, at a point near k = (0.5, 0.5, 0.25). Bands are paired in order of energy, which understates a splitting where they cross. Here k is in the reciprocal axes of the conventional cell."]}, "run_times": {"this_property": ["r²SCAN+U single point, 6 runs (spin-polarised): from 32 s (28 atoms, 72 k-points) to 83 s (56 atoms, 36 k-points) on 16 vCPUs (AMD EPYC), summing to 6.0 min."]}}